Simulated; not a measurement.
{"series": "Pt on Ga's site in different crystals, at a charge of +1, as a scatterer of heat", "what_changes": "the host, in order of its own conductivity", "about": "These values are gathered from the members' own records, and the series may have further members that aren't given here. A pair of members is compared in the methods that have both. The methods disagree on it if two put it in opposite orders, each by more than any stated margin, and it's otherwise too close to tell if one is within that margin. Signs are counted likewise. A percentage is null where the mean size is within the margin. Agreement between methods doesn't show that they're right.", "quantities": [{"quantity": "the thermal resistivity that 1e20 defects per cm³ add at 300 K, in m K/kW", "methods_and_checks": ["Each value is from VASP's force constants in that method, our T-matrix for one defect, and phono3py's Boltzmann equation, with our own sum over the three lowest branches. HSE06 and PBEsol take part of their force constants from r²SCAN, so the three aren't independent. Scattering by free carriers is left out, and for dopants that give them the measured added resistivity is typically four times r²SCAN's. For other impurities r²SCAN's is typically off by a factor of 1.6, either way. Both missed our pass mark of 1.5. Defects nearly always lower the conductivity, so the tally of signs says little here."], "members": [{"member": "β-Ga2O3", "note": "It's at 4i (0.3412, 0, 0.1853).", "r²SCAN": 6.46, "HSE06": 5.99, "PBEsol": 6.74}, {"member": "GaAs", "note": "It's rough in r²SCAN, for a reason that its own record gives.", "r²SCAN": 47.9}]}, {"quantity": "the fall in the conductivity, as a mean over directions, at 300 K with 1e20 defects per cm³, in per cent", "methods_and_checks": ["Each value is from VASP's force constants in that method, our T-matrix for one defect, and phono3py's Boltzmann equation, with our own sum over the three lowest branches. HSE06 and PBEsol take part of their force constants from r²SCAN, so the three aren't independent. Scattering by free carriers is left out, and for dopants that give them the measured added resistivity is typically four times r²SCAN's. For other impurities r²SCAN's is typically off by a factor of 1.6, either way. Both missed our pass mark of 1.5. Defects nearly always lower the conductivity, so the tally of signs says little here."], "members": [{"member": "β-Ga2O3", "note": "It's at 4i (0.3412, 0, 0.1853).", "r²SCAN": 10.9, "HSE06": 9.0, "PBEsol": 10.4}, {"member": "GaAs", "note": "It's rough in r²SCAN, for a reason that its own record gives.", "r²SCAN": 67.4}]}, {"quantity": "the guest's mean stiffness against being moved alone, as a change in per cent from that of the atom that it replaces", "methods_and_checks": ["Each value is from VASP's force constants in that method, our T-matrix for one defect, and phono3py's Boltzmann equation, with our own sum over the three lowest branches. HSE06 and PBEsol take part of their force constants from r²SCAN, so the three aren't independent. Scattering by free carriers is left out, and for dopants that give them the measured added resistivity is typically four times r²SCAN's. For other impurities r²SCAN's is typically off by a factor of 1.6, either way. Both missed our pass mark of 1.5."], "members": [{"member": "β-Ga2O3", "note": "It's at 4i (0.3412, 0, 0.1853).", "r²SCAN": 166.0, "HSE06": 195.0, "PBEsol": 192.0}, {"member": "GaAs", "note": "It's rough in r²SCAN, for a reason that its own record gives.", "r²SCAN": 23.0}]}]}